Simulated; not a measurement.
{"series": "Adatoms at a close-packed step of Au(100)", "what_changes": "the adatom", "about": "These values are gathered from the members' own records, and the series may have further members that aren't given here. A pair of members is compared in the methods that have both. The methods disagree on it if two put it in opposite orders, each by more than any stated margin, and it's otherwise too close to tell if one is within that margin. Signs are counted likewise. A percentage is null where the mean size is within the margin. Agreement between methods doesn't show that they're right.", "quantities": [{"quantity": "barrier for hopping along the step's foot, in eV"}, {"quantity": "Ehrlich–Schwoebel barrier, by a hop, in eV", "methods_and_checks": ["Plane-wave PAW in the DFT code. Sites and paths were searched on a learned potential that was corrected to each member's first method, and were converged in every semilocal one, while any hybrid's values are single points. The steps lie only four to six rows apart, and wider terraces weren't tried. That, the slab's thinness and its k-mesh can each move a small value by a large part of itself. An Ehrlich–Schwoebel barrier is the descent's saddle less that of the terrace's hop. Against 5 measured barriers along steps, r²SCAN+rVV10's median error is 35% (0.27 eV), and against 10 measured Ehrlich–Schwoebel barriers it is 0.15 eV (120% of their mean size), with 0.68 eV the worst. PBEsol's are 39% and 136%, and RPBE's 30% and 98%. Always guessing the median measured value would err by 18% and 0.05 eV (44%), so both miss our marks. It was noticed afterwards that one measured descent probably counts from a trap at the step's brink. Counted so, r²SCAN+rVV10's median error falls to 0.10 eV (85%), which still misses. Real steps have kinks, at which descent can be easier."], "members": [{"member": "Mg", "r²SCAN+rVV10": 0.284, "PBEsol": 0.285, "RPBE": 0.203}, {"member": "Al", "note": "Its own record lists a doubt.", "r²SCAN+rVV10": 0.105, "PBEsol": 0.119, "RPBE": 0.067}, {"member": "Cr", "r²SCAN+rVV10": 0.25, "PBEsol": 0.252, "RPBE": 0.167}, {"member": "Mn", "r²SCAN+rVV10": 0.241, "PBEsol": 0.251, "RPBE": 0.159}, {"member": "Fe", "r²SCAN+rVV10": 0.243, "PBEsol": 0.276, "RPBE": 0.166}, {"member": "Co", "r²SCAN+rVV10": 0.207, "PBEsol": 0.202, "RPBE": 0.105}, {"member": "Ni", "r²SCAN+rVV10": 0.176, "PBEsol": 0.193, "RPBE": 0.094}, {"member": "Cu", "r²SCAN+rVV10": 0.18, "PBEsol": 0.151, "RPBE": 0.078}, {"member": "Zn", "note": "Its own record lists a doubt.", "r²SCAN+rVV10": 0.128, "PBEsol": 0.103, "RPBE": 0.057}, {"member": "Ru", "note": "Its own record lists a doubt, and the adatom is only metastable on the surface.", "r²SCAN+rVV10": 0.291, "PBEsol": 0.297, "RPBE": 0.173}, {"member": "Rh", "note": "Its own record lists a doubt, and the adatom is only metastable on the surface.", "r²SCAN+rVV10": 0.177, "PBEsol": 0.259, "RPBE": 0.066}, {"member": "Pd", "r²SCAN+rVV10": 0.211, "PBEsol": 0.193, "RPBE": 0.084}, {"member": "Ag", "r²SCAN+rVV10": 0.204, "PBEsol": 0.159, "RPBE": 0.082}, {"member": "In", "r²SCAN+rVV10": 0.142, "PBEsol": 0.109, "RPBE": 0.074}, {"member": "Sn", "r²SCAN+rVV10": 0.164, "PBEsol": 0.18, "RPBE": 0.094}, {"member": "Sb", "r²SCAN+rVV10": 0.177, "PBEsol": 0.204, "RPBE": 0.108}, {"member": "Pt", "note": "Its own record lists a doubt, and the adatom is only metastable on the surface.", "r²SCAN+rVV10": 0.237, "PBEsol": 0.206, "RPBE": 0.092}, {"member": "Au", "r²SCAN+rVV10": 0.128, "PBEsol": 0.083, "RPBE": 0.002}, {"member": "Bi", "r²SCAN+rVV10": 0.216, "PBEsol": 0.249, "RPBE": 0.143}], "agreement": {"margin": 0.02, "all methods": {"on_each_member's_sign": {"agree": 18, "disagree": 0, "too_close_to_tell": 1}, "on_each_pair's_order": {"agree": 97, "disagree": 13, "too_close_to_tell": 61}}, "PBEsol against r²SCAN+rVV10": {"on_each_member's_sign": {"agree": 19, "disagree": 0}, "on_each_pair's_order": {"agree": 117, "disagree": 9, "too_close_to_tell": 45}, "mean_difference": 0.000526, "mean_absolute_difference_as_percent_of_the_mean_size": 12.5, "mean_absolute_difference_in_changes_between_members_as_percent_of_their_mean_size": 59.4}, "RPBE against r²SCAN+rVV10": {"on_each_member's_sign": {"agree": 18, "disagree": 0, "too_close_to_tell": 1}, "on_each_pair's_order": {"agree": 105, "disagree": 4, "too_close_to_tell": 62}, "mean_difference": -0.0919, "mean_absolute_difference_as_percent_of_the_mean_size": 46.5, "mean_absolute_difference_in_changes_between_members_as_percent_of_their_mean_size": 50.8}}}, {"quantity": "Ehrlich–Schwoebel barrier, by exchange, in eV", "methods_and_checks": ["Plane-wave PAW in the DFT code. Sites and paths were searched on a learned potential that was corrected to each member's first method, and were converged in every semilocal one, while any hybrid's values are single points. The steps lie only four to six rows apart, and wider terraces weren't tried. That, the slab's thinness and its k-mesh can each move a small value by a large part of itself. An Ehrlich–Schwoebel barrier is the descent's saddle less that of the terrace's hop. Against 5 measured barriers along steps, r²SCAN+rVV10's median error is 35% (0.27 eV), and against 10 measured Ehrlich–Schwoebel barriers it is 0.15 eV (120% of their mean size), with 0.68 eV the worst. PBEsol's are 39% and 136%, and RPBE's 30% and 98%. Always guessing the median measured value would err by 18% and 0.05 eV (44%), so both miss our marks. It was noticed afterwards that one measured descent probably counts from a trap at the step's brink. Counted so, r²SCAN+rVV10's median error falls to 0.10 eV (85%), which still misses. Real steps have kinks, at which descent can be easier."], "members": [{"member": "Mg", "r²SCAN+rVV10": -0.303, "PBEsol": -0.221, "RPBE": -0.465}, {"member": "Al", "note": "Its own record lists a doubt.", "r²SCAN+rVV10": -0.524, "PBEsol": -0.585}, {"member": "Cr", "r²SCAN+rVV10": -0.287, "PBEsol": -0.391, "RPBE": -0.455}, {"member": "Mn", "r²SCAN+rVV10": -0.455, "PBEsol": -0.512, "RPBE": -0.582}, {"member": "Fe", "r²SCAN+rVV10": -0.625, "PBEsol": -0.746, "RPBE": -0.745}, {"member": "Co", "r²SCAN+rVV10": -0.583, "PBEsol": -0.757, "RPBE": -0.687}, {"member": "Ni", "r²SCAN+rVV10": -0.595, "PBEsol": -0.815, "RPBE": -0.806}, {"member": "Cu", "r²SCAN+rVV10": -0.417, "PBEsol": -0.356, "RPBE": -0.398}, {"member": "Zn", "note": "Its own record lists a doubt.", "r²SCAN+rVV10": -0.199, "PBEsol": -0.136, "RPBE": -0.12}, {"member": "Ru", "note": "Its own record lists a doubt, and the adatom is only metastable on the surface.", "RPBE": -0.965}, {"member": "Rh", "note": "Its own record lists a doubt, and the adatom is only metastable on the surface.", "r²SCAN+rVV10": -0.706, "PBEsol": -0.93, "RPBE": -0.83}, {"member": "Pd", "r²SCAN+rVV10": -0.479, "PBEsol": -0.458, "RPBE": -0.429}, {"member": "Ag", "r²SCAN+rVV10": -0.011, "PBEsol": 0.053, "RPBE": 0.022}, {"member": "In", "r²SCAN+rVV10": 0.061, "PBEsol": 0.09, "RPBE": 0.093}, {"member": "Sn", "r²SCAN+rVV10": -0.107, "PBEsol": -0.106, "RPBE": -0.168}, {"member": "Sb", "r²SCAN+rVV10": -0.026, "PBEsol": -0.028, "RPBE": -0.088}, {"member": "Pt", "note": "Its own record lists a doubt, and the adatom is only metastable on the surface.", "r²SCAN+rVV10": -0.997, "PBEsol": -0.96, "RPBE": -0.889}, {"member": "Au", "r²SCAN+rVV10": -0.154, "PBEsol": -0.118, "RPBE": -0.028}, {"member": "Bi", "r²SCAN+rVV10": -0.054, "PBEsol": -0.031, "RPBE": -0.133}], "agreement": {"margin": 0.02, "all methods": {"on_each_member's_sign": {"agree": 17, "disagree": 0, "too_close_to_tell": 1}, "on_each_pair's_order": {"agree": 136, "disagree": 10, "too_close_to_tell": 7}}, "PBEsol against r²SCAN+rVV10": {"on_each_member's_sign": {"agree": 17, "disagree": 0, "too_close_to_tell": 1}, "on_each_pair's_order": {"agree": 143, "disagree": 3, "too_close_to_tell": 7}, "mean_difference": -0.0303, "mean_absolute_difference_as_percent_of_the_mean_size": 21.0, "mean_absolute_difference_in_changes_between_members_as_percent_of_their_mean_size": 33.3}, "RPBE against r²SCAN+rVV10": {"on_each_member's_sign": {"agree": 16, "disagree": 0, "too_close_to_tell": 1}, "on_each_pair's_order": {"agree": 122, "disagree": 10, "too_close_to_tell": 4}, "mean_difference": -0.0454, "mean_absolute_difference_as_percent_of_the_mean_size": 27.5, "mean_absolute_difference_in_changes_between_members_as_percent_of_their_mean_size": 35.9}}}, {"quantity": "energy at the step's foot, from the terrace, in eV", "methods_and_checks": ["Plane-wave PAW in the DFT code. Sites and paths were searched on a learned potential that was corrected to each member's first method, and were converged in every semilocal one, while any hybrid's values are single points. The steps lie only four to six rows apart, and wider terraces weren't tried. That, the slab's thinness and its k-mesh can each move a small value by a large part of itself. It is negative where the step's foot binds the adatom more strongly than the terrace does. It wasn't checked against measurements."], "members": [{"member": "Mg", "r²SCAN+rVV10": -0.268, "PBEsol": -0.277, "RPBE": -0.224}, {"member": "Al", "note": "Its own record lists a doubt.", "r²SCAN+rVV10": -0.079, "PBEsol": -0.092, "RPBE": -0.038}, {"member": "Cr", "r²SCAN+rVV10": -0.302, "PBEsol": -0.306, "RPBE": -0.226}, {"member": "Mn", "r²SCAN+rVV10": -0.26, "PBEsol": -0.255, "RPBE": -0.19}, {"member": "Fe", "r²SCAN+rVV10": -0.17, "PBEsol": -0.161, "RPBE": -0.069}, {"member": "Co", "r²SCAN+rVV10": -0.218, "PBEsol": -0.186, "RPBE": -0.134}, {"member": "Ni", "r²SCAN+rVV10": -0.193, "PBEsol": -0.208, "RPBE": -0.13}, {"member": "Cu", "r²SCAN+rVV10": -0.176, "PBEsol": -0.171, "RPBE": -0.1}, {"member": "Zn", "note": "Its own record lists a doubt.", "r²SCAN+rVV10": -0.104, "PBEsol": -0.103, "RPBE": -0.041}, {"member": "Ru", "note": "Its own record lists a doubt, and the adatom is only metastable on the surface.", "r²SCAN+rVV10": -0.261, "PBEsol": -0.238, "RPBE": -0.124}, {"member": "Rh", "note": "Its own record lists a doubt, and the adatom is only metastable on the surface.", "r²SCAN+rVV10": -0.245, "PBEsol": -0.266, "RPBE": -0.145}, {"member": "Pd", "r²SCAN+rVV10": -0.253, "PBEsol": -0.239, "RPBE": -0.127}, {"member": "Ag", "r²SCAN+rVV10": -0.236, "PBEsol": -0.215, "RPBE": -0.111}, {"member": "In", "r²SCAN+rVV10": -0.123, "PBEsol": -0.12, "RPBE": -0.034}, {"member": "Sn", "r²SCAN+rVV10": -0.03, "PBEsol": -0.044, "RPBE": 0.038}, {"member": "Sb", "r²SCAN+rVV10": 0.095, "PBEsol": 0.08, "RPBE": 0.163}, {"member": "Ir", "note": "Its own record lists a doubt, and the adatom is only metastable on the surface.", "r²SCAN+rVV10": -0.249, "PBEsol": -0.294, "RPBE": -0.16}, {"member": "Pt", "note": "Its own record lists a doubt, and the adatom is only metastable on the surface.", "r²SCAN+rVV10": -0.274, "PBEsol": -0.263, "RPBE": -0.133}, {"member": "Au", "r²SCAN+rVV10": -0.195, "PBEsol": -0.184, "RPBE": -0.054}, {"member": "Bi", "r²SCAN+rVV10": 0.02, "PBEsol": 0.01, "RPBE": 0.1}], "agreement": {"margin": 0.02, "all methods": {"on_each_member's_sign": {"agree": 18, "disagree": 1, "too_close_to_tell": 1}, "on_each_pair's_order": {"agree": 138, "disagree": 4, "too_close_to_tell": 48}}, "PBEsol against r²SCAN+rVV10": {"on_each_member's_sign": {"agree": 19, "disagree": 0, "too_close_to_tell": 1}, "on_each_pair's_order": {"agree": 155, "disagree": 2, "too_close_to_tell": 33}, "mean_difference": -0.00055, "mean_absolute_difference_as_percent_of_the_mean_size": 7.5, "mean_absolute_difference_in_changes_between_members_as_percent_of_their_mean_size": 17.2}, "RPBE against r²SCAN+rVV10": {"on_each_member's_sign": {"agree": 18, "disagree": 1, "too_close_to_tell": 1}, "on_each_pair's_order": {"agree": 142, "disagree": 1, "too_close_to_tell": 47}, "mean_difference": 0.0891, "mean_absolute_difference_as_percent_of_the_mean_size": 47.5, "mean_absolute_difference_in_changes_between_members_as_percent_of_their_mean_size": 30.0}}}, {"quantity": "adsorption energy at the step's foot, in eV", "methods_and_checks": ["Plane-wave PAW in the DFT code. Sites and paths were searched on a learned potential that was corrected to each member's first method, and were converged in every semilocal one, while any hybrid's values are single points. The steps lie only four to six rows apart, and wider terraces weren't tried. That, the slab's thinness and its k-mesh can each move a small value by a large part of itself. An adsorption energy is from the clean slab and the free atom, and is negative where the atom binds. Against 26 measured adsorption energies of metal atoms, nearly all on metals, r²SCAN+rVV10's median error is 26% (0.53 eV; always guessing the measured median gives 15%), and it binds too strongly in 21. That misses our mark of 10%."], "members": [{"member": "Mg", "r²SCAN+rVV10": -3.11, "PBEsol": -3.034, "RPBE": -2.295}, {"member": "Al", "note": "Its own record lists a doubt.", "r²SCAN+rVV10": -4.595, "PBEsol": -4.728, "RPBE": -3.826}, {"member": "Ti", "note": "Its own record lists a doubt, and the adatom is only metastable on the surface.", "r²SCAN+rVV10": -4.703, "PBEsol": -5.451, "RPBE": -4.267}, {"member": "Cr", "r²SCAN+rVV10": -3.274, "PBEsol": -3.515, "RPBE": -2.647}, {"member": "Mn", "r²SCAN+rVV10": -3.75, "PBEsol": -3.948, "RPBE": -2.923}, {"member": "Fe", "r²SCAN+rVV10": -3.893, "PBEsol": -4.244, "RPBE": -3.065}, {"member": "Co", "r²SCAN+rVV10": -3.922, "PBEsol": -4.166, "RPBE": -2.998}, {"member": "Ni", "r²SCAN+rVV10": -3.849, "PBEsol": -4.375, "RPBE": -3.109}, {"member": "Cu", "r²SCAN+rVV10": -3.788, "PBEsol": -3.736, "RPBE": -2.706}, {"member": "Zn", "note": "Its own record lists a doubt.", "r²SCAN+rVV10": -2.209, "PBEsol": -2.122, "RPBE": -1.168}, {"member": "Zr", "note": "Its own record lists a doubt, and the adatom is only metastable on the surface.", "r²SCAN+rVV10": -5.967, "PBEsol": -6.807}, {"member": "Nb", "note": "Its own record lists a doubt, and the adatom is only metastable on the surface.", "r²SCAN+rVV10": -4.826, "PBEsol": -5.594, "RPBE": -4.253}, {"member": "Mo", "note": "Its own record lists a doubt, and the adatom is only metastable on the surface.", "r²SCAN+rVV10": -3.446, "PBEsol": -4.006, "RPBE": -2.821}, {"member": "Ru", "note": "Its own record lists a doubt, and the adatom is only metastable on the surface.", "r²SCAN+rVV10": -4.166, "PBEsol": -4.758, "RPBE": -3.299}, {"member": "Rh", "note": "Its own record lists a doubt, and the adatom is only metastable on the surface.", "r²SCAN+rVV10": -4.077, "PBEsol": -4.881, "RPBE": -3.391}, {"member": "Pd", "r²SCAN+rVV10": -4.014, "PBEsol": -3.967, "RPBE": -2.739}, {"member": "Ag", "r²SCAN+rVV10": -3.152, "PBEsol": -3.044, "RPBE": -2.004}, {"member": "In", "r²SCAN+rVV10": -3.635, "PBEsol": -3.648, "RPBE": -2.644}, {"member": "Sn", "r²SCAN+rVV10": -4.409, "PBEsol": -4.596, "RPBE": -3.474}, {"member": "Sb", "r²SCAN+rVV10": -3.773, "PBEsol": -4.122, "RPBE": -2.936}, {"member": "Hf", "note": "Its own record lists a doubt, and the adatom is only metastable on the surface.", "r²SCAN+rVV10": -6.489, "PBEsol": -6.948}, {"member": "W", "note": "Its own record lists a doubt, and the adatom is only metastable on the surface.", "r²SCAN+rVV10": -4.357, "PBEsol": -5.066}, {"member": "Ir", "note": "Its own record lists a doubt, and the adatom is only metastable on the surface.", "r²SCAN+rVV10": -4.742, "PBEsol": -5.543, "RPBE": -3.907}, {"member": "Pt", "note": "Its own record lists a doubt, and the adatom is only metastable on the surface.", "r²SCAN+rVV10": -5.087, "PBEsol": -5.346, "RPBE": -3.936}, {"member": "Au", "r²SCAN+rVV10": -3.611, "PBEsol": -3.524, "RPBE": -2.337}, {"member": "Bi", "r²SCAN+rVV10": -3.505, "PBEsol": -3.902, "RPBE": -2.733}], "agreement": {"margin": 0.02, "all methods": {"on_each_member's_sign": {"agree": 26, "disagree": 0}, "on_each_pair's_order": {"agree": 289, "disagree": 31, "too_close_to_tell": 5}}, "PBEsol against r²SCAN+rVV10": {"on_each_member's_sign": {"agree": 26, "disagree": 0}, "on_each_pair's_order": {"agree": 294, "disagree": 27, "too_close_to_tell": 4}, "mean_difference": -0.335, "mean_absolute_difference_as_percent_of_the_mean_size": 9.1, "mean_absolute_difference_in_changes_between_members_as_percent_of_their_mean_size": 38.8}, "RPBE against r²SCAN+rVV10": {"on_each_member's_sign": {"agree": 23, "disagree": 0}, "on_each_pair's_order": {"agree": 225, "disagree": 23, "too_close_to_tell": 5}, "mean_difference": 0.872, "mean_absolute_difference_as_percent_of_the_mean_size": 22.4, "mean_absolute_difference_in_changes_between_members_as_percent_of_their_mean_size": 34.0}}}]}